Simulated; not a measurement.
{"formula": "LiTlMnCl6", "space_group": "P312", "property": "refractive index and optical absorption", "method": {"name": "r²SCAN+U+rVV10 by independent particles, moved to HSE06's gap, without excitons, local fields, phonons or spin–orbit coupling", "program": "dft", "known_error": "We have no test on magnets, and in our tests on 54 other crystals with direct gaps over 1.2 eV, it missed the refractive index measured below the gap by 3% on average."}, "notes": ["In a magnet one shift for all transitions is crude, and those within an ion's own shell, which colour many such crystals, are missing. If p, d or f levels of Tl form a band edge, spin–orbit coupling mixes them, which can brighten a weak or forbidden transition, though not one that parity forbids.", "The onsets share the error of HSE06's gap. In our tests on 44 magnetic insulators of 3d metals, HSE06 missed the measured gap, mostly an edge of absorption, by 0.7 eV on average, and was usually too wide.", "The remaining notes are on the crystal's structure and ground state.", "In our tests on five chlorides and bromides, the gap in r²SCAN with a U was up to 1.5 eV too narrow.", "r²SCAN+U+rVV10 can choose the wrong magnetic order, or give one to a crystal that really has none."], "caution": "Some of these results are doubtful; see the notes after them.", "values": {"refractive_index_at_long_wavelengths": 2.08, "electronic_permittivity": 4.32, "refractive_index_at_589_nm": 2.37, "refractive_index_at_589_nm_by_polarisation": {"across c": 2.35, "along c": 2.41}, "birefringence_at_long_wavelengths": 0.001, "birefringence_at_589_nm": 0.06, "abbe_number": null, "onset_of_direct_absorption_at_1_per_μm_eV": 2.16, "onset_above_band_gap_eV": 0.23, "onset_of_direct_absorption_at_10_per_μm_eV": 2.51, "direct_absorption_at_589_nm_per_μm": 0.32, "efficiency_of_an_ideal_solar_cell_0.5_μm_thick_by_direct_absorption_percent": 17.9}, "structure": {"cell": {"a": 6.332, "c": 5.768}, "sites": [["Li", "1a", 0, 0, 0], ["Tl", "1d", "1/3", "2/3", 0.5], ["Mn", "1e", "2/3", "1/3", 0], ["Cl", "6l", 0.3332, 0.0104, 0.7535]], "relaxed_in": "r²SCAN+U+rVV10 (U = 1.7 eV on Mn)", "starting_structure": "a calculated one from the Alexandria database"}, "ground_state": {"method": "r²SCAN+U+rVV10", "program": "dft", "energy_above_hull_meV_per_atom": 25, "magnetic_order": "antiferromagnetic"}, "notes_on_the_results": {"notes": ["Every transition is moved up by 0.70 eV, which makes the least direct gap 1.93 eV, as in HSE06. That is also its band gap.", "The transition across r²SCAN+U+rVV10's least direct gap is forbidden or nearly so: its Kane energy 2|p|²/m is under 0.01 eV. The first transition at that point whose mean Kane energy is 1 eV or more lies 2.27 eV higher.", "The polarisations' onsets lie close together: their spread, from where one reaches 1 per μm to where all do, is 0.01 eV.", "Up to 9 eV, the mean ε₂, smoothed by 0.1 eV, has peaks of 2.8 at 2.8 eV, 2.8 at 4.9 eV and 1.8 at 6.8 eV.", "Light of 589 nm lies above the direct gap, so the index there is the real part of a complex one, which we haven't tested and which can change fast with the wavelength. The mean index rises by 0.2074 from 656 to 486 nm, for an Abbe number of 6.6, which doesn't count, since the crystal absorbs at or near those wavelengths.", "Sunlight (AM1.5G) offers 16.1 mA/cm² above the band gap of 1.93 eV, of which a film 500 nm thick on a mirror, with no reflection at its front, absorbs 12.0. With only the radiative loss of a perfect absorber with that gap, a film's efficiency would be 17.9%."]}, "run_times": {"this_property": ["HSE06 single point with band energies (18 atoms, 32 k-points, bands at 2 k-points, spin-polarised): 1.8 min on 16 vCPUs (Intel Xeon).", "r²SCAN+U+rVV10 single point with independent-particle optics (18 atoms, 96 k-points, 158 bands, k·p interpolation between the k-points, spin-polarised): 88 s on 16 vCPUs (Intel Xeon).", "r²SCAN+U+rVV10 single point with independent-particle optics (18 atoms, 96 k-points, 1 k-point for the optics, 37 empty bands, spin-polarised): 66 s on 16 vCPUs (Intel Xeon).", "Together these used 70 vCPU-minutes."]}}